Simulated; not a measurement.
{"formula": "Ba3Sc2O5S", "space_group": "P4/mmm", "property": "band gap", "method": {"name": "HSE06, without phonons or spin–orbit coupling, but for the values that name the coupling", "program": "dft", "known_error": "In our tests on 150 semiconductors to which it gave 1 to 4 eV, HSE06 missed the measured gap by 0.3 eV on average, and was up to about 1 eV too narrow in ionic ones."}, "notes": ["In our tests on 16 gaps under 4 eV, HSE06 with the coupling was 0.2 eV narrower than measured on average, and it can be 1 eV narrower in an ionic crystal."], "structure": {"cell": {"a": 4.145, "c": 11.433}, "sites": [["Ba", "1a", 0, 0, 0], ["Ba", "2g", 0, 0, 0.3479], ["Sc", "2h", 0.5, 0.5, 0.1733], ["O", "1c", 0.5, 0.5, 0], ["O", "4i", 0, 0.5, 0.1979], ["S", "1d", 0.5, 0.5, 0.5]], "relaxed_in": "r²SCAN", "starting_structure": "a calculated one, made by putting other elements into a structure from the Materials Project or the Crystallography Open Database and relaxing it with the learned potential PET-OMat"}, "values": {"band_gap_eV": 3.83, "gap_type": "indirect", "valence_top_at": "Γ", "conduction_bottom_at": "M", "least_direct_gap_eV": 3.97, "least_direct_gap_at": "Γ", "band_gap_with_spin_orbit_eV": 3.78}, "ground_state": {"method": "r²SCAN", "program": "dft", "energy_above_hull_meV_per_atom": 0, "band_gap_eV": 3.18, "magnetic_order": "none"}, "notes_on_the_results": {"notes": ["The gap with spin–orbit coupling is HSE06's, less the 0.05 eV that the coupling takes from the gap in r²SCAN on this structure."]}, "run_times": {"this_property": ["HSE06 single point with band energies (11 atoms, 36 k-points, bands at 3 k-points): 11 s on 16 vCPUs (AMD EPYC).", "r²SCAN+SOC single point with band energies (11 atoms, 50 k-points, with a search for the band edges over many further k-points): 7 s on 16 vCPUs (AMD EPYC).", "Together these used 4.8 vCPU-minutes.", "Of these, the runs added for a study of the band edges with spin–orbit coupling (methods run: r²SCAN+SOC) used 1.9 vCPU-minutes.", "A calculation may also rest on runs that weren't added for it."]}}